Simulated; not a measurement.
{"formula": "YTaO4", "space_group": "I4_1/a", "property": "point defect", "of": {"defect": "Cl on O's site"}, "method": {"name": "r²SCAN supercell at one k-point, searched from several starting structures in PBEsol, relaxed in VASP, given its energies by single points in our DFT code, corrected for its size, and set against HSE06's band edges", "program": "VASP 6.6.1 for the supercells' structures, with our DFT code for their energies, our DFT code for the band edges and the permittivity, and pydefect 0.10.1 for the correction", "known_error": "Twenty donors' levels were 0.15 eV from measured ones on average, but the seven deeper than 0.1 eV were 0.4 off and the worst 1.4; formation energies were 0.5 eV off for Schottky and Frenkel pairs, nearly all in halides, and a like calculation of neutral oxygen vacancies was 0.8 eV off. All those tests but the oxygen vacancies' had VASP's energies for the supercells, and not our DFT code's. The cells weren't relaxed again in our DFT code, which would usually change the energies only slightly. A capture's relaxation and emission peak are more sensitive to that."}, "notes": ["Charges from +1 to −3 were calculated, in a supercell of 60 atoms whose images lie 9.9 Å apart. There, at one mean-value k-point, away from Γ, VASP relaxed 17 defect structures with PBEsol, and then, with r²SCAN, the best at each charge that the defect held. A relaxation stops, often at its first step in the second functional, once it is predicted to gain under 4 meV more in the first or 8 meV in the second, and that gain is counted. One that runs out of steps may have up to 50 meV left. The size correction (after Kumagai and Oba) uses a static permittivity of 15 to 21 by axis.", "Only the nearest neighbours are listed, so longer bonds may be left out. In such a compound of Ta, HSE06's gap may be too wide as well as too narrow, and the levels' depths err with it. The edges' error also passes into the formation energies of charged states, and of those with a shallow or localised carrier.", "The remaining notes are on the crystal's structure and ground state.", "In a wide-gap oxide of Ti, V, Nb, Ta, Mo or W, the gap in r²SCAN is typically 0 to 15% below the measured edge of absorption, by our tests."], "caution": "Some of these results are doubtful; see the notes after them.", "structure": {"origin_choice": 2, "cell": {"a": 5.198, "c": 10.96}, "sites": [["Y", "4a", 0, 0.25, 0.125], ["Ta", "4b", 0, 0.25, 0.625], ["O", "16f", 0.1793, 0.0015, 0.7156]], "relaxed_in": "r²SCAN", "starting_structure": "a guess, made by putting other elements into another crystal's structure, and relaxing or resizing it with learned potentials"}, "values": {"host_band_gap_eV": 6.06, "stable_charges": [1, 0], "further_charges_may_be_stable": true, "transition_levels": [{"charges": "+1/0", "above_valence_band_eV": 4.4, "below_conduction_band_eV": 1.65, "kind": "electron localised at the defect"}], "formation_energy_with_fermi_level_at_valence_band_top_eV": {"+1": -1.83, "0": 2.57}, "formation_energy_with_fermi_level_in_mid_gap_eV": 1.2, "growth_for_these_energies": {"favours_the_defect": "most", "chemical_potentials_from_elements_at_0_K_eV": {"Cl": -2.27, "O": -4.39}, "in_equilibrium_with": ["elemental Ta", "solid YCl₃ from the Materials Project", "solid Y₂Ta₂O₇Cl₂ (structure by analogy)"]}, "unpaired_electrons": {"+1": 0, "0": 1}, "capture_of_a_carrier": {"charge_before": 0, "captures": "hole", "zero_phonon_line_eV": 4.4, "relaxation_energy_eV": 0.91, "mean_phonon_energy_meV": 79, "huang_rhys_factor": 11.6, "classical_barrier_to_nonradiative_capture_eV": 3.35, "emission_peak_if_radiative_eV": 3.49, "emission_width_at_300_K_eV": 0.66}}, "ground_state": {"method": "r²SCAN", "program": "our DFT code", "energy_above_hull_meV_per_atom": 15, "magnetic_order": "none"}, "notes_on_the_results": {"notes": ["Aligned by the mean electrostatic potential, HSE06's valence-band top lies 0.71 eV below r²SCAN's, and its conduction-band bottom 0.40 eV above r²SCAN's, whose gap is 4.94 eV with the supercell's settings. These values leave out spin–orbit coupling, which narrows the ground state's gap by 0.02 eV. Unless it is said below, a deep level stays put while those edges move, so its depth changes by that edge's shift.", "The formation energies and levels are from single points in our DFT code with r²SCAN, at the same k-point, on the structures that VASP relaxed: the perfect cell's and the defect's at charges of +1, 0, −1, −2 and −3, and also as the trapped electron distorts it. The elements' energies are our DFT code's too, as the chemical potentials are. The structures, the spins, the orbitals that decide which states count and the relaxation that follows a capture are VASP's. So are r²SCAN's own gap and band edges above, and the energy by which the perfect crystal traps a carrier, which therefore compares only roughly with the energies here.", "At the level (+1/0) the electron is localised on a single Ta (one with 1 Cl and 5 O neighbours). Its energy is taken from the orbital that it fills, in the distorted cell with that orbital empty, since r²SCAN would spread it out, and moves with the conduction-band bottom from r²SCAN to HSE06.", "At a charge of +1, it has 2 Ta at 2.40 to 2.84 Å, 2 Y at 2.64 Å and 6 O at 2.77 to 2.89 Å, where O had 2 Ta at 1.88 to 2.74 Å, 2 Y at 2.34 to 2.37 Å and 6 O at 2.71 to 2.82 Å. At a charge of −3, it has 2 Ta at 2.52 to 2.80 Å, 2 Y at 2.61 to 2.74 Å and 7 O at 2.71 to 3.06 Å, where O had 2 Ta at 1.88 to 2.74 Å, 2 Y at 2.34 to 2.37 Å and 7 O at 2.71 to 3.00 Å, and lies 0.3 Å off the site, and one Ta atom has moved 1.0 Å away from the defect's site. At a charge of 0 the defect has the localised electron. 74% of its orbital is on one Ta, with 7% on one O nearby. The Ta's 5 bonds to O, of 1.84 to 2.95 Å, change by between −0.09 and +0.11 Å, and its bond to Cl, of 2.40 Å, shortens by 0.02 Å.", "At a charge of 0 the defect can capture a hole from the valence-band top, which frees 4.40 eV. The atoms then move, by 2.2 amu^½ Å in mass-weighted distance, and give 0.91 eV to phonons, so the emission peaks at 3.49 eV. Of that relaxation, 0.36 eV is the correction for the cell's size, mostly for the ions' polarisation beyond it. The motion and its forces are only those within the cell. By the forces that set off that motion, the phonons' mean energy is 79 meV, and so the Huang–Rhys factor is 12. That makes the band 0.63 eV wide at half its height in the cold, and 0.66 eV at 300 K. The two states' parabolas cross 3.3 eV up, which is the classical barrier to capture without light. Any error in HSE06's gap passes into these energies. Stiff modes rule the phonons' mean energy, so the Huang–Rhys factor is a lower bound. The hole is taken from its band's edge, though by this method it first traps itself in this crystal, by 0.48 eV, which would lower the zero-phonon line by as much. In our tests in GaN, this method's emission peaks were 0.15 to 0.9 eV too low.", "A charge more negative than −1 would be unusual for this defect, and isn't counted. Its last electrons may be trapped on the host's atoms beside it. By this method an electron also traps itself in the perfect crystal, by 0.72 eV, so no more than the rest of its depth binds it to the defect. Whether a charge more negative than 0 is stable isn't known, since that turns on an energy that this method can't give.", "Cl₂ and O₂ are taken as no richer than at 1000 K and 1 bar, and all else is at 0 K. With the Fermi level less than 1.83 eV above the valence-band top its energy is below zero, so it would form until it had pushed the Fermi level back.", "At one or more charges, the potentials at the distant atoms, on which the correction for the supercell's size is aligned, disagree among themselves. So that correction is unusually uncertain there, and the values that it's likeliest to spoil aren't given.", "The remaining notes are on the crystal's structure and ground state.", "The crystal lies 15 meV per atom above another structure of this formula, a measured one (COD 1535553) in space group P2/c."]}, "run_times": {"this_property": ["Our DFT code, r²SCAN single point (12 atoms, 75 k-points): 7 s on 4 vCPUs (Intel Xeon).", "Our DFT code, HSE06 single point with band energies (12 atoms, 32 k-points, bands at 4 k-points): 28 s on 16 vCPUs (Intel Xeon).", "Our DFT code, r²SCAN single point with band energies (12 atoms, 128 k-points, bands at 4 k-points): 9 s on 4 vCPUs (Intel Xeon).", "Our DFT code, r²SCAN DFPT Γ-point phonons, permittivity and Born charges with their ground state (12 atoms, 75 k-points, further k-points of its own for the field's response): 15 s on 16 vCPUs (AMD EPYC).", "pydefect, finite-size charge corrections, 25 runs: 2 to 4 s each on 4 vCPUs, summing to 64 s.", "Our DFT code, r²SCAN single point, 7 runs (60 atoms, 1 k-point): from 16 s (charged cell) to 34 s (spin-polarised, charged cell) on 4 vCPUs (Intel Xeon), summing to 2.6 min.", "Our DFT code, r²SCAN single point with band energies (12 atoms, 128 k-points, bands at 15 k-points): 12 s on 4 vCPUs (Intel Xeon).", "Its runs, timed or not, include those on the perfect crystal, and any on an element, but not those behind its hull of competing phases."]}}